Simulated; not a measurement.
{"formula": "Rh2MnSn", "space_group": "Fm-3m", "property": "surface energy and work function", "of": {"face": "(1 0 0)", "termination": "half a plane of MnSn, with 2 Rh at 1.56 Å beneath it as cut"}, "method": {"name": "r²SCAN on a slab", "program": "dft", "known_error": "In our r²SCAN tests on four faces of Fe and Ni, work functions were 0.25 to 1.0 eV too low, and Fe's mean surface energy matched measurement; other magnets' are untested."}, "notes": ["The slab was started in the crystal's magnetic order, and no other was tried at the face.", "The surface stress is rough: in our test on one face of a metal, it went from 0.8 to 1.9 N/m with the mesh and the thickness.", "The moments are sizes, for each element's outermost atoms, however deep those lie. Each is within a sphere whose radius is about 0.4 of its atom's shortest bond, so a change in that bond at the face changes the value by that alone.", "The cut leaves half of one plane on each side, and a face that ends in a whole plane can have very different values.", "The cut breaks 20.5 Mn–Sn (3.13 Å), 20.5 Rh–Mn (2.71 Å), 20.5 Rh–Sn (2.71 Å) and 10.2 Rh–Rh (3.13 Å) bonds per nm², for the two new faces together.", "The slab is bare and stoichiometric. A learned potential (PET-OMat) chose its cut and starting positions, from which r²SCAN relaxed it. A reconstruction may have been missed, and no other thickness was tried.", "The values leave out spin–orbit coupling.", "The remaining notes are on the crystal's structure and ground state.", "r²SCAN can give a metal moments that are too large, or that the real one lacks, and can choose the wrong order."], "values": {"surface_energy_J_per_m2": 2.04, "work_function_eV": 4.05, "tensile_surface_stress_averaged_over_directions_N_per_m": 2.6, "outer_atoms_move_out_from_slab_middle_A": {"Mn": -0.15, "Sn": -0.13}, "moment_within_spheres_of_topmost_atoms_μB": {"Mn": 4.21, "Rh": 0.29}, "their_moment_within_spheres_in_the_crystal_μB": {"Mn": 4.01, "Rh": 0.52}}, "structure": {"cell": {"a": 6.253}, "sites": [["Rh", "8c", 0.25, 0.25, 0.25], ["Mn", "4a", 0, 0, 0], ["Sn", "4b", 0.5, 0.5, 0.5]], "relaxed_in": "r²SCAN", "starting_structure": "a measured one from the Crystallography Open Database", "slab": {"atoms": 32, "thickness_A": 12.5, "surface_cell": {"a": 6.25, "b": 6.25, "gamma": 90.0}}}, "ground_state": {"method": "r²SCAN", "program": "dft", "energy_above_hull_meV_per_atom": 0, "magnetic_order": "ferromagnetic"}, "notes_on_the_results": {"notes": ["Another cut of this face gives 2.11 J/m², as the mean of its two sides."]}, "run_times": {"this_property": ["The learned potential PET-OMat, first guess at the structure, which DFT may not use (4 atoms): 7 s on 4 vCPUs (AMD EPYC).", "The learned potential PET-OMat, screening and relaxations of candidate slabs, 3 runs (at most 96 atoms): from 22 s (1 face) to 57 s (8 faces) on 16 vCPUs (AMD EPYC), summing to 1.7 min.", "r²SCAN relaxation in a fixed cell, 5 runs (spin-polarised, cell with vacuum): from 24 s (12 atoms, 81 k-points, 4 steps) to 90 s (32 atoms, 36 k-points, 4 steps) on 16 vCPUs (AMD EPYC), summing to 4.1 min.", "r²SCAN single point, 7 runs (spin-polarised): from 25 s (12 atoms, 169 k-points, cell with vacuum) to 96 s (32 atoms, 81 k-points, cell with vacuum) on 16 vCPUs (AMD EPYC), summing to 7.0 min.", "r²SCAN single point, 3 runs (4 atoms, spin-polarised): from 65 s (3,042 k-points) to 2.1 min (3,510 k-points) on 4 vCPUs (AMD EPYC), summing to 4.4 min.", "Together these used 3.7 vCPU-hours.", "These runs were for 5 cuts of its faces together."]}}